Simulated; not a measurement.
{"material": "Au(001) on NiSi(210) (MnP structure)", "family": "metal films on silicides and a germanide", "design": {"metal": "Au(001)", "substrate": "NiSi(210)"}, "interface": "Au(001) on NiSi(210) (MnP structure)", "metal_structure": "fcc", "model": "A clean film on a clean face, at 0 K. It is strained to a common cell with at least six of its atoms to a layer, and never to a smaller one or a multiple of that, even where the two lattices match, so it usually meets the face at many different sites. The work of adhesion is the work to part them, or twice the metal's surface energy if that is less. The contact angle follows from it by the Young–Dupré equation.", "method": "r²SCAN+rVV10 with PAW at 450 eV, in the DFT code. The learned potential PET-MAD searched for the face's reconstruction and the film's placing, and DFT relaxed the lowest that it found, with the ceramic's lower half held and the film's outer layers rigid. There is no dipole correction. Each material's crystal and surface energy, and an insulator's band edges, were calculated once beforehand, and aren't among this design's timed runs.", "check_against_measurements": {"summary": "No measurement of wetting was found for these crystals, so the values are unchecked. On insulating oxides and halides, the same method's changes were 0.73 J/m² off, against 0.84 for predicting none.", "properties": {}}, "known_limit": "The work to part is the strained film's, while the metal's surface energy is the unstrained one. The contact angle, the cap on the work of adhesion and any interface energy therefore mix the two, and may be biased where the strain changes the film's area by over 5%, as it does in this cell. The size of that bias wasn't calculated.", "caution": "Some of these results are doubtful; see the notes after them.", "work_of_adhesion_J_per_m2": 2.74, "work_to_part_J_per_m2": 2.74, "work_to_part_before_sides_relax_J_per_m2": 3.28, "work_to_part_by_PET_MAD_J_per_m2": 2.14, "given_back_as_sides_relax_J_per_m2": {"film": 0.44, "ceramic": 0.11}, "contact_angle_degrees": 15, "metal_surface_energy_J_per_m2": 1.39, "ceramic_surface_energy_mean_of_both_faces_J_per_m2": 2.23, "first_layer_above_highest_ceramic_atom_angstrom": 1.45, "first_layer_to_nearest_ceramic_atom": {"Au–Si": {"least_angstrom": 2.4, "mean_angstrom": 2.46, "film_atoms": 6, "film_atoms_near_the_least": 6, "near_means_within_angstrom": 0.35}, "Au–Ni": {"least_angstrom": 2.52, "mean_angstrom": 2.7, "film_atoms": 6, "film_atoms_near_the_least": 6, "near_means_within_angstrom": 0.35}}, "in_the_top_angstrom_of_a_cell_of_the_bare_face": "2 Si and 2 Ni", "area_angstrom2": 46.6, "film_principal_strains": [-0.0339, -0.0431], "angle_as_laid_between_film_shortest_in_plane_bond_and_face_shortest_repeat_degrees": 0.0, "k_mesh": [5, 3, 1], "crystals": ["NiSi is indexed in Pnma, with a = 5.106 Å, b = 3.337 Å, c = 5.549 Å, as DFT relaxed it. It started from the Crystallography Open Database's entry 2300558, which PET-MAD relaxed first."], "structure_relaxed_by_PET_MAD": {"cell_angstrom": [[0.0, 5.549, 0.0], [-8.403, 0.0, 0.0], [0.0, 0.0, 28.93]], "elements": ["Si", "Si", "Ni", "Ni", "Ni", "Ni", "Si", "Si", "Si", "Si", "Ni", "Ni", "Ni", "Ni", "Si", "Si", "Si", "Si", "Ni", "Ni", "Ni", "Ni", "Si", "Si", "Si", "Si", "Ni", "Ni", "Ni", "Ni", "Si", "Si", "Si", "Si", "Ni", "Ni", "Ni", "Ni", "Si", "Si", "Au", "Au", "Au", "Au", "Au", "Au", "Au", "Au", "Au", "Au", "Au", "Au", "Au", "Au", "Au", "Au", "Au", "Au", "Au", "Au", "Au", "Au", "Au", "Au"], "positions_angstrom": [[-2.655, 2.029, 5.5], [-6.857, 0.744, 5.5], [-4.656, 1.026, 5.808], [-0.455, 1.747, 5.809], [-5.926, 4.63, 6.818], [-1.725, 3.692, 6.818], [-7.805, 3.372, 6.86], [-3.604, 4.95, 6.86], [-5.48, 2.402, 7.312], [-1.278, 0.37, 7.312], [-7.364, 1.062, 7.772], [-3.162, 1.711, 7.771], [-0.192, 4.503, 8.78], [-4.393, 3.82, 8.78], [-2.095, 3.237, 9.03], [-6.296, 5.085, 9.03], [-8.058, 2.309, 9.457], [-3.857, 0.465, 9.457], [-1.559, 1.045, 9.715], [-5.76, 1.729, 9.715], [-2.831, 4.503, 10.823], [-7.031, 3.819, 10.814], [-4.729, 3.229, 11.059], [-0.524, 5.094, 11.053], [-2.28, 2.314, 11.482], [-6.478, 0.451, 11.505], [-4.191, 1.03, 11.741], [0.017, 1.728, 11.738], [-5.441, 4.476, 12.852], [-1.239, 3.832, 12.819], [-7.337, 3.18, 13.121], [-3.131, 5.139, 13.163], [-4.943, 2.244, 13.543], [-0.735, 0.518, 13.554], [-6.811, 0.984, 13.736], [-2.616, 1.768, 13.688], [-8.076, 4.522, 14.756], [-3.821, 3.714, 14.744], [-1.549, 3.271, 15.053], [-5.764, 4.99, 15.132], [-5.487, 1.762, 16.065], [-2.762, 1.723, 16.483], [-8.324, 1.512, 15.959], [-4.182, 4.783, 17.039], [-1.36, 4.734, 16.975], [-7.002, 3.981, 17.024], [-5.554, 2.961, 19.121], [-2.791, 3.167, 19.054], [-0.016, 2.998, 19.163], [-5.596, 0.248, 19.17], [-2.748, 0.431, 19.157], [0.069, 0.282, 19.091], [-4.18, 1.675, 21.38], [-1.379, 1.675, 21.38], [-6.981, 1.675, 21.38], [-4.18, 4.449, 21.38], [-1.379, 4.449, 21.38], [-6.981, 4.449, 21.38], [-5.58, 3.062, 23.43], [-2.779, 3.062, 23.43], [0.022, 3.062, 23.43], [-5.58, 0.288, 23.43], [-2.779, 0.288, 23.43], [0.022, 0.288, 23.43]]}, "structure_relaxed_by_DFT": {"cell_angstrom": [[0.0, 5.549, 0.0], [-8.403, 0.0, 0.0], [0.0, 0.0, 28.93]], "elements": ["Si", "Si", "Ni", "Ni", "Ni", "Ni", "Si", "Si", "Si", "Si", "Ni", "Ni", "Ni", "Ni", "Si", "Si", "Si", "Si", "Ni", "Ni", "Ni", "Ni", "Si", "Si", "Si", "Si", "Ni", "Ni", "Ni", "Ni", "Si", "Si", "Si", "Si", "Ni", "Ni", "Ni", "Ni", "Si", "Si", "Au", "Au", "Au", "Au", "Au", "Au", "Au", "Au", "Au", "Au", "Au", "Au", "Au", "Au", "Au", "Au", "Au", "Au", "Au", "Au", "Au", "Au", "Au", "Au"], "positions_angstrom": [[-2.655, 2.029, 5.5], [-6.857, 0.744, 5.5], [-4.656, 1.026, 5.808], [-0.455, 1.747, 5.809], [-5.926, 4.63, 6.818], [-1.725, 3.692, 6.818], [-7.805, 3.372, 6.86], [-3.604, 4.95, 6.86], [-5.48, 2.402, 7.312], [-1.278, 0.37, 7.312], [-7.364, 1.062, 7.772], [-3.162, 1.711, 7.771], [-0.192, 4.503, 8.78], [-4.393, 3.82, 8.78], [-2.095, 3.237, 9.03], [-6.296, 5.085, 9.03], [-8.058, 2.309, 9.457], [-3.857, 0.465, 9.457], [-1.559, 1.045, 9.715], [-5.76, 1.729, 9.715], [-2.826, 4.51, 10.815], [-7.02, 3.809, 10.806], [-4.725, 3.227, 11.053], [-0.518, 5.091, 11.04], [-2.298, 2.309, 11.473], [-6.489, 0.45, 11.505], [-4.213, 1.034, 11.734], [0.014, 1.73, 11.719], [-5.436, 4.486, 12.844], [-1.254, 3.829, 12.802], [-7.319, 3.168, 13.071], [-3.126, 5.148, 13.108], [-4.941, 2.266, 13.562], [-0.74, 0.502, 13.52], [-6.829, 1.0, 13.742], [-2.631, 1.751, 13.665], [-8.046, 4.504, 14.677], [-3.727, 3.732, 14.705], [-1.424, 3.126, 15.007], [-5.75, 4.966, 15.094], [-5.514, 1.72, 16.073], [-2.798, 1.69, 16.438], [-8.321, 1.431, 16.042], [-4.209, 4.728, 16.993], [-1.436, 4.694, 16.823], [-7.043, 3.938, 16.923], [-5.556, 3.062, 19.024], [-2.785, 3.148, 18.925], [-0.031, 2.985, 19.031], [-5.631, 0.359, 19.0], [-2.755, 0.41, 19.042], [0.05, 0.27, 18.889], [-4.191, 1.708, 21.173], [-1.39, 1.708, 21.173], [-6.992, 1.708, 21.173], [-4.191, 4.482, 21.173], [-1.39, 4.482, 21.173], [-6.992, 4.482, 21.173], [-5.591, 3.095, 23.224], [-2.79, 3.095, 23.224], [0.011, 3.095, 23.224], [-5.591, 0.321, 23.224], [-2.79, 0.321, 23.224], [0.011, 0.321, 23.224]]}, "notes_on_the_results": {"warnings": ["The first layer's atoms have moved sideways against one another by 0.7 Å in rms, so that layer has turned or rearranged under the rest of the film, and the results are for that structure. In PET-MAD this placing takes 2.14 J/m² to part, against a median of 2.07 for all 16.", "In every placing that PET-MAD tried, some atom left its layer, so this interface is not abrupt."]}, "run_times": ["search of a film's placings with PET-MAD (64 atoms): 68 s on 16 vCPUs (AMD EPYC).", "r²SCAN+rVV10 relaxation of a slab, 5 runs (24 to 64 atoms): 49 to 475 s each on 16 vCPUs (AMD EPYC, Intel Xeon)."]}